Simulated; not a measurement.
{"formula": "Y3Co2Si4", "space_group": "C2/m", "property": "relaxed structure and formation energy", "method": {"name": "r²SCAN", "program": "dft", "known_error": "On magnetic metals in our tests, it missed measured formation enthalpies by 0.08 eV per atom and volumes by 2% on average. Its competing phases and elements may have used any of our builds. Put on one zero, their energies agreed within 0.13 meV per atom in nine of ten, but about one magnetic run in fifty ended in another state."}, "notes": ["A learned potential took the relaxation's first steps, and DFT finished it. No distortion of lower symmetry was looked for, except any that an order of spins or orbitals brings, so the crystal may be unstable against one.", "The hull is built from a list of measured and predicted phases of these elements, in the same method. Most of those were relaxed by a learned potential and then loosely by DFT, which in a few left the potential's cell as it was.", "In our tests the cohesive energies of 22 transition metals missed by 0.4 eV per atom on average, and a compound carries its elements' errors in proportion.", "The states at the Fermi level are averaged over about 0.1 eV.", "A label such as Y1 counts that element's sites, in the structure's order.", "The formation energy is relative to hcp Y (ferromagnetic in r²SCAN, unlike the real metal; the moments lower that metal by about 40 meV per Y atom), ferromagnetic fcc Co (lower in r²SCAN than its usual form) and diamond Si.", "Our list of phases has no other structure of this formula, so none was compared.", "r²SCAN puts the magnetic metals Cr, Fe and Co too low in energy beside many of their compounds, so one that has been made can seem unstable, most of all where that element is among its competing phases. In our tests, the formation energies of CoSb, Co₂P, Zr₂Co, HfCo₂, FeGe, FeSi and Cr₃Si lay about 0.1 to 0.2 eV per atom above measured ones, but those of Pt's alloys with Cr or Fe (CrPt₃, FePt, FePt₃ and Fe₃Pt) lay about as far below.", "r²SCAN can give a metal moments that are too large, or that the real one lacks, and can choose the wrong order."], "structure": {"cell": {"a": 10.535, "b": 4.028, "c": 7.853, "beta": 107.06}, "sites": [["Y", "2a", 0, 0, 0], ["Y", "4i", 0.3828, 0, 0.308], ["Co", "4i", 0.3079, 0, 0.6352], ["Si", "4i", 0.1072, 0, 0.4043], ["Si", "4i", 0.2813, 0, 0.9209]], "relaxed_in": "r²SCAN", "before_relaxation": {"source": "a calculated one from the Alexandria database", "space_group": "C2/m", "cell": {"a": 10.562, "b": 4.031, "c": 7.856, "beta": 106.99}, "sites": [["Y", "2a", 0, 0, 0], ["Y", "4i", 0.3837, 0, 0.3065], ["Co", "4i", 0.3067, 0, 0.6322], ["Si", "4i", 0.1061, 0, 0.404], ["Si", "4i", 0.2821, 0, 0.92]]}}, "values": {"formation_energy_eV_per_atom": -0.746, "energy_above_hull_meV_per_atom": 76, "cohesive_energy_eV_per_atom": 5.24, "band_gap_eV": 0.0, "states_at_fermi_level_per_eV_per_atom": 0.45, "unenhanced_sommerfeld_coefficient_mJ_per_K2_per_mol_of_atoms": 1.07, "density_g_per_cm3": 5.18, "volume_Å3_per_atom": 17.7, "magnetic_order": "antiferromagnetic", "kind_of_order_is_decided_in_this_method": true, "net_moment_μB_per_formula_unit": 0.0, "dimensions_of_bonding": 3, "is_polar": false, "nearest_neighbours_Å": {"Co–Si": 2.26, "Y–Co": 2.9, "Y–Si": 2.91}, "neighbours": {"Y1": "8 Si (4 at 2.98, 2 at 3.04 and 2 at 3.20 Å), 4 Co at 3.60 Å and 4 Y at 3.63 Å", "Y2": "4 Co (1 at 2.90, 2 at 2.97 and 1 at 3.16 Å), 8 Si at 2.91 to 3.21 Å and 3 Y (1 at 3.29 and 2 at 3.63 Å)", "Co": "4 Si (2 at 2.26, 1 at 2.34 and 1 at 2.35 Å), 4 Y (1 at 2.90, 2 at 2.97 and 1 at 3.16 Å) and 2 Co at 2.92 Å", "Si1": "3 Co (2 at 2.26 and 1 at 2.35 Å), 6 Y at 3.01 to 3.21 Å and 1 Si at 3.06 Å", "Si2": "1 Co at 2.34 Å, 2 Si at 2.55 Å and 6 Y (3 at 2.91, 2 at 2.98 and 1 at 3.20 Å)"}, "lowest_mixture_of_other_formulas": [{"formula": "YCo2Si2", "space_group": "I4/mmm", "share_of_atoms": 0.556, "formation_energy_eV_per_atom": -0.76, "structure_is_from": "the Materials Project"}, {"formula": "YSi", "space_group": "Cmcm", "share_of_atoms": 0.444, "formation_energy_eV_per_atom": -0.9, "structure_is_from": "the Materials Project"}], "energy_above_that_mixture_meV_per_atom": 76}, "run_times": {"relaxation_and_ground_state": ["The learned potential PET-OMat, first guess at the structure, which DFT may not use (9 atoms): 8 s on 4 vCPUs (AMD EPYC).", "r²SCAN single point, 5 runs (9 atoms): from 10 s (240 k-points, light settings) to 15 s (60 k-points, spin-polarised) on 4 vCPUs (AMD EPYC), summing to 59 s.", "r²SCAN single point, 16 runs: from 10 s (9 atoms, 576 k-points) to 48 s (18 atoms, 288 k-points, spin-polarised) on 16 vCPUs (AMD EPYC), summing to 5.6 min.", "r²SCAN relaxation, 3 runs: from 10 s (9 atoms, 240 k-points, 6 steps) to 45 s (18 atoms, 144 k-points, spin-polarised, 6 steps) on 16 vCPUs (AMD EPYC), summing to 78 s.", "r²SCAN single point with band energies (18 atoms, 288 k-points, bands at 370 k-points, spin-polarised): 79 s on 16 vCPUs (AMD EPYC).", "Together these used 2.3 vCPU-hours."]}}